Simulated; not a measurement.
{"formula": "C24H26N6O4", "space_group": "P-1", "property": "band gap", "method": {"name": "HSE06, without phonons or spin–orbit coupling, but for the values that name the coupling", "program": "dft", "known_error": "In our tests on crystals of molecules or rare-gas atoms, HSE06's gap was 2 to 4.6 eV narrower than our G₀W₀'s and 3.8 narrower than one measured band gap, though 0.3 above one edge of absorption."}, "notes": ["HSE06's band edges were sought on its k-mesh, at points where the ground state's bands lie at or near their edges, and where its own levels pointed to a narrower gap. So a place that symmetry doesn't fix is usually taken from those bands, and is only rough.", "Coordinates of k are in the reciprocal axes of the conventional cell."], "values": {"band_gap_eV": 4.02, "gap_type": "indirect", "valence_top_at": "Γ", "conduction_bottom_at": "near k = (0.26, −0.1, 0.49)", "least_direct_gap_eV": 4.06, "least_direct_gap_at": "near k = (−0.15, 0.2, 0.55)", "band_gap_with_spin_orbit_eV": 4.02}, "structure": {"cell": {"a": 5.432, "b": 6.7, "c": 14.856, "alpha": 79.11, "beta": 83.94, "gamma": 76.66}, "sites": [["C", "2i", 0.0325, 0.1186, 0.2851], ["C", "2i", 0.0478, 0.9073, 0.3182], ["C", "2i", 0.1087, 0.704, 0.0396], ["C", "2i", 0.1143, 0.9331, 0.0249], ["C", "2i", 0.1167, 0.4573, 0.4759], ["C", "2i", 0.109, 0.1917, 0.7171], ["C", "2i", 0.1456, 0.7782, 0.7773], ["C", "2i", 0.2246, 0.8005, 0.3922], ["C", "2i", 0.284, 0.0762, 0.7792], ["C", "2i", 0.3145, 0.5622, 0.0959], ["C", "2i", 0.4398, 0.2446, 0.4259], ["C", "2i", 0.46, 0.4398, 0.3823], ["H", "2i", 0.0733, 0.3216, 0.9257], ["H", "2i", 0.0957, 0.3575, 0.6958], ["H", "2i", 0.1208, 0.9808, 0.091], ["H", "2i", 0.1165, 0.6498, 0.9743], ["H", "2i", 0.1568, 0.2016, 0.3081], ["H", "2i", 0.1556, 0.8665, 0.4542], ["H", "2i", 0.1675, 0.6132, 0.8042], ["H", "2i", 0.2897, 0.9585, 0.9855], ["H", "2i", 0.4131, 0.8316, 0.3724], ["H", "2i", 0.4117, 0.1485, 0.8072], ["H", "2i", 0.4061, 0.5047, 0.6693], ["H", "2i", 0.4819, 0.2728, 0.1281], ["H", "2i", 0.4316, 0.9022, 0.5804], ["O", "2i", 0.345, 0.3654, 0.0863], ["O", "2i", 0.4377, 0.6191, 0.1468], ["N", "2i", 0.2263, 0.2561, 0.484], ["N", "2i", 0.2556, 0.5757, 0.4146], ["N", "2i", 0.3053, 0.8717, 0.8073]], "relaxed_in": "r²SCAN+rVV10", "starting_structure": "a measured one from the Crystallography Open Database"}, "ground_state": {"method": "r²SCAN+rVV10", "program": "dft", "energy_above_hull_meV_per_atom": 181, "band_gap_eV": 3.25, "magnetic_order": "none"}, "notes_on_the_results": {"notes": ["Spin–orbit coupling doesn't change the gap in r²SCAN on this structure, and so is taken not to change HSE06's.", "The remaining notes are on the crystal's structure and ground state.", "Its volume ends 6% smaller than in the measured structure from which it began. The calculation leaves out thermal and zero-point expansion."]}, "run_times": {"this_property": ["HSE06 single point with band energies (60 atoms, 12 k-points, bands at 9 k-points): 40 s on 16 vCPUs (Intel Xeon).", "r²SCAN single point, 2 runs (60 atoms): 8 s (24 k-points) and 28 s (80 k-points) on 16 vCPUs (Intel Xeon).", "r²SCAN single point with band energies, 3 runs (60 atoms, 24 k-points): from 20 s (bands at 30 k-points) to 48 s (bands at 83 k-points) on 16 vCPUs (Intel Xeon), summing to 97 s.", "r²SCAN+SOC single point with band energies (60 atoms, 24 k-points, with a search for the band edges over many further k-points): 42 s on 16 vCPUs (Intel Xeon).", "Together these used 57 vCPU-minutes.", "Of these, the runs added for a study of the band edges with spin–orbit coupling (methods run: r²SCAN, r²SCAN+SOC) used 47 vCPU-minutes.", "A calculation may also rest on runs that weren't added for it."]}}